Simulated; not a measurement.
{"formula": "KLi3Cu4F12", "space_group": "C2/m", "property": "refractive index and optical absorption", "method": {"name": "r²SCAN by independent particles, moved to HSE06's gap, without excitons, local fields, phonons or spin–orbit coupling", "program": "dft", "known_error": "We have no test on magnets, and in our tests on 54 other crystals with direct gaps over 1.2 eV, it missed the refractive index measured below the gap by 3% on average."}, "notes": ["The onsets share the error of HSE06's gap. In our tests on 44 magnetic insulators of 3d metals, HSE06 missed the measured gap, mostly an edge of absorption, by 0.7 eV on average, and was usually too wide.", "The remaining notes are on the crystal's structure and ground state.", "r²SCAN can choose the wrong magnetic order, or give one to a crystal that really has none."], "caution": "Some of these results are doubtful; see the notes after them.", "structure": {"cell": {"a": 10.747, "b": 7.388, "c": 7.723, "beta": 134}, "sites": [["K", "2a", 0, 0, 0], ["Li", "2b", 0, 0.5, 0], ["Li", "2c", 0, 0, 0.5], ["Li", "2d", 0, 0.5, 0.5], ["Cu", "4e", 0.25, 0.25, 0], ["Cu", "4f", 0.25, 0.25, 0.5], ["F", "4i", 0.1728, 0, 0.8649], ["F", "4i", 0.186, 0, 0.499], ["F", "8j", 0.0246, 0.3131, 0.8479], ["F", "8j", 0.1828, 0.3176, 0.6605]], "relaxed_in": "r²SCAN", "starting_structure": "a calculated one from the Alexandria database"}, "values": {"refractive_index_at_long_wavelengths": 1.55, "electronic_permittivity": 2.4, "refractive_index_at_589_nm": 1.57, "refractive_index_at_589_nm_by_polarisation": {"at 62° from a": 1.53, "along b": 1.58, "at 18° from c": 1.6}, "birefringence_at_long_wavelengths": 0.06, "birefringence_at_589_nm": 0.072, "abbe_number": 31, "onset_of_direct_absorption_at_1_per_μm_eV": 4.55, "onset_above_band_gap_eV": 0.08, "onset_of_direct_absorption_at_10_per_μm_eV": 4.7, "direct_absorption_at_589_nm_per_μm": 0, "efficiency_of_an_ideal_solar_cell_0.5_μm_thick_by_direct_absorption_percent": 0.0}, "ground_state": {"method": "r²SCAN", "program": "dft", "energy_above_hull_meV_per_atom": 36, "magnetic_order": "antiferromagnetic"}, "notes_on_the_results": {"notes": ["Every transition is moved up by 3.20 eV, which makes the least direct gap 4.53 eV, as in HSE06. The band gap in HSE06 is 4.47 eV, and without phonons nothing is absorbed between the two.", "The transition across r²SCAN's least direct gap, at Γ, is forbidden or nearly so: its Kane energy 2|p|²/m is under 0.01 eV. No transition at that point up to 3.0 eV higher has a mean Kane energy of 1 eV.", "The polarisations' onsets lie close together: their spread, from where one reaches 1 per μm to where all do, is 0.04 eV.", "Up to 12 eV, the mean ε₂, smoothed by 0.1 eV, has 5 peaks, of which the lowest in energy and the most prominent are 2.9 at 4.8 eV, 1.7 at 5.5 eV, 0.91 at 7.9 eV and 1.3 at 9.3 eV.", "The shift exceeds the gap that it corrects, so the strength of the absorption near the edge is uncertain. Where that absorption is strong, the index is uncertain too, even at long wavelengths. In a magnet one shift for all transitions is crude, and those within an ion's own shell, which colour many such crystals, are missing.", "The remaining notes are on the crystal's structure and ground state.", "The crystal's relaxation began in space group Im-3 with 20 atoms in the primitive cell, and didn't keep that symmetry.", "Against the structure on which the magnetic orders were first compared, the lowest one's relaxation strains the crystal by up to 4.0% and shifts atoms by up to 0.19 Å.", "Without a U, the gap in r²SCAN of a compound with moments on an open d shell can be several times too narrow."]}, "run_times": {"this_property": ["HSE06 single point (20 atoms, 32 k-points, spin-polarised): 66 s on 16 vCPUs (Intel Xeon).", "r²SCAN single point with independent-particle optics (20 atoms, 192 k-points, 48-point k-mesh for the optics, 141 bands, k·p interpolation between the k-points, spin-polarised): 66 s on 16 vCPUs (Intel Xeon).", "r²SCAN single point with independent-particle optics (20 atoms, 192 k-points, 1 k-point for the optics, 25 empty bands, spin-polarised): 2.5 min on 16 vCPUs (Intel Xeon).", "Together these used 75 vCPU-minutes."]}}